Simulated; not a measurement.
{"formula": "Y2PtZn5", "space_group": "Cmcm", "property": "orbital make-up of the electronic states", "method": {"name": "r²SCAN, with Löwdin's projections of the states", "program": "our DFT code", "known_error": "In our tests on 61 crystals, our DFT code and VASP agreed within 0.05 eV on a centre and 1 point on a share nine times in ten, but another choice of orbitals often changes a share by 10 to 60% of itself, and typically moves a centre by 0.1 eV, or by 0.3 for an early metal's d and 0.7 for a metal's p."}, "notes": ["Our DFT code projects the states on free atoms' orbitals, made orthogonal by Löwdin's method, and our own script averages over energy, so counts and shares are approximate.", "A shell's centre is the mean energy of the middle 80% of its filled states, over all its element's atoms, and its marks are the means around their 10% and 90% points. Its count includes its share of the bonds, so a formally empty shell has one too.", "In our tests against measurement (in arXiv:1505.05245 and arXiv:2007.11150), r²SCAN put the d states of Zn and Cd 1.6 to 3.2 eV too high.", "Energies are from the Fermi level, and states are counted down to −12 eV, or −17 for Y 4d and Zn 3d. A shell may have gaps between its marks, so its centre is a mean and needn't be a level. Weight in a distant band can pull a mark far out, and the centre too.", "Densities of states are of both spins, and are converged to about 5%, except beside narrow peaks and in dips. Those at the Fermi level are averaged over about 0.1 eV, so beside a steep edge they take in its tail.", "The d shell of Y is wide enough to take in part of the neighbours' states, so its weight in the filled states and at the Fermi level can be too high.", "These states are calculated without spin–orbit coupling, which would split Pt 5d."], "caution": "Some of these results are doubtful; see the notes after them.", "structure": {"cell": {"a": 4.132, "b": 16.015, "c": 8.893}, "sites": [["Y", "4a", 0, 0, 0], ["Y", "4c", 0, 0.188, 0.25], ["Pt", "4c", 0, 0.5514, 0.25], ["Zn", "4c", 0, 0.3939, 0.25], ["Zn", "8f", 0, 0.1918, 0.6089], ["Zn", "8f", 0, 0.3505, 0.5199]], "relaxed_in": "r²SCAN", "starting_structure": "a calculated one from the Alexandria database"}, "values": {"filled_shells": {"Y 4d": {"electrons_per_atom": 2.5, "centre_eV": -2.3, "lower_mark_eV": -6.0, "upper_mark_eV": -0.3}, "Pt 5d": {"electrons_per_atom": 9.1, "centre_eV": -3.28, "lower_mark_eV": -4.3, "upper_mark_eV": -2.2}, "Zn 3d": {"electrons_per_atom": 10.0, "centre_eV": -7.47, "lower_mark_eV": -8.0, "upper_mark_eV": -6.9}}, "states_at_the_fermi_level_per_eV_per_atom": 0.39, "mean_states_per_eV_per_atom_in_ranges_from_the_fermi_level": {"−1.5 to 0 eV": 0.46, "−0.3 to 0 eV": 0.44, "0 to 0.3 eV": 0.42, "0 to 1.5 eV": 0.43}, "shares_at_the_fermi_level_percent": {"Y 4d": 47, "Pt 5d": 5, "Zn 3d": 1, "the rest": 47}, "states_at_the_fermi_level_per_eV_per_atom_of_its_element": {"Y 4d": 0.75, "Pt 5d": 0.15, "Zn 3d": 0.008}}, "ground_state": {"method": "r²SCAN", "program": "our DFT code", "energy_above_hull_meV_per_atom": 42, "magnetic_order": "none"}, "notes_on_the_results": {"notes": ["Within 1.5 eV of the Fermi level the density of states, per eV and atom and averaged over about 0.1 eV, is highest (0.60) at −0.50 eV. Within 1.5 eV of the Fermi level it is lowest (0.31) at +1.15 eV.", "The rest of the states lies in shells that aren't named, such as most elements' outer s, or in no orbital, as between the atoms. At the Fermi level it is so large that the named shells are a poor description. Most metals' empty p shells aren't projected on, so their neighbours' counts and shares take in part of that weight."]}, "run_times": {"this_property": ["Our DFT code, r²SCAN single point with density of states (16 atoms, 324 k-points, 2,048-point k-mesh for the density of states): 1.7 min on 16 vCPUs (AMD EPYC)."]}}